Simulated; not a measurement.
{"formula": "CuCr2Te4", "space_group": "Fd-3m", "property": "phonon spectrum", "method": {"name": "harmonic phonons by finite displacements in r²SCAN+rVV10", "program": "The DFT code for the forces and phonopy 4.13 for the interpolation, with our own scripts for the force constants and sums", "known_error": "In our tests on crystals that r²SCAN makes magnetic metals, the highest optical frequency at Γ, without any longitudinal shift, was typically 4% from the measured one and at worst 19% (12 crystals), but it gave a stable ferromagnet (hcp Co) a large imaginary mode in two programs."}, "notes": ["The force constants are from frozen waves at 3 distinct wavevectors, on a superlattice that is at least 15 Å across.", "The electrons are smeared by 0.15 eV, which weakens any anomaly that comes from the Fermi surface.", "The sums over the modes are given whether or not the crystal survives to each temperature, and leave out anharmonicity, thermal expansion, the electrons' part and the spins' part.", "The k-points can move a metal's low modes far: in our tests a denser mesh raised one by half in one metal, and made a large imaginary one real in another.", "An instability that the Fermi surface causes between the calculated wavevectors could be missed, as could a weak one to a uniform strain.", "The Debye temperature is that of a Debye spectrum with the same mean frequency, and can lie far from the usual one, which rests on the sound waves.", "The dispersion's lines are in the reciprocal axes of the conventional cell, and run from Γ up to the wave that doubles the primitive cell. A point with * is interpolated, which is least sure for the lowest branches, and can make a real mode imaginary.", "The values leave out spin–orbit coupling.", "The remaining notes are on the crystal's structure and ground state.", "r²SCAN+rVV10 can give a metal moments that are too large, or that the real one lacks, and can choose the wrong order."], "structure": {"origin_choice": 2, "cell": {"a": 11.141}, "sites": [["Cu", "8a", 0.125, 0.125, 0.125], ["Cr", "16d", 0.5, 0.5, 0.5], ["Te", "32e", 0.2562, 0.2562, 0.2562]], "relaxed_in": "r²SCAN+rVV10", "starting_structure": "a calculated one from the Materials Project"}, "values": {"has_imaginary_modes": false, "highest_frequency_cm-1": 247, "optical_frequencies_at_gamma_cm-1": [75, 75, 75, 77, 77, 77, 92, 92, 92, 105, 105, 105, 106, 106, 110, 110, 130, 130, 130, 150, 168, 176, 176, 176, 186, 186, 186, 215, 215, 217, 217, 217, 226, 226, 226, 242, 242, 242, 247], "frequencies_at_zone_boundary_cm-1": {"L": [43, 43, 57, 57, 69, 71, 71, 85, 85, 90, 95, 95, 102, 106, 106, 108, 108, 109, 113, 113, 124, 124, 139, 153, 178, 178, 181, 181, 181, 188, 215, 216, 216, 223, 223, 224, 224, 233, 235, 235, 235, 244], "X": [49, 49, 55, 55, 76, 76, 77, 77, 89, 89, 97, 97, 103, 103, 108, 108, 109, 109, 110, 110, 122, 122, 142, 142, 177, 177, 180, 180, 185, 185, 217, 217, 220, 220, 226, 226, 229, 229, 231, 231, 238, 238]}, "dispersion_cm-1": {"(ζ, 0, 0)": {"ζ = 0": [0, 0, 0, 75, 75, 75, 77, 77, 77, 92, 92, 92, 105, 105, 105, 106, 106, 110, 110, 130, 130, 130, 150, 168, 177, 177, 177, 186, 186, 186, 215, 215, 217, 217, 217, 226, 226, 226, 242, 242, 242, 247], "ζ = 1/2*": [28, 28, 54, 69, 69, 74, 74, 79, 80, 83, 95, 95, 101, 107, 107, 108, 109, 109, 114, 123, 125, 125, 148, 149, 177, 177, 183, 183, 185, 185, 216, 217, 218, 218, 219, 226, 226, 227, 238, 238, 240, 244], "ζ = 1": [49, 49, 55, 55, 76, 76, 77, 77, 89, 89, 97, 97, 103, 103, 108, 108, 109, 109, 110, 110, 122, 122, 142, 142, 177, 177, 180, 180, 185, 185, 217, 217, 220, 220, 226, 226, 229, 229, 231, 231, 238, 238]}, "(ζ, ζ, 0)": {"ζ = 0": [0, 0, 0, 75, 75, 75, 77, 77, 77, 92, 92, 92, 105, 105, 105, 106, 106, 110, 110, 130, 130, 130, 150, 168, 177, 177, 177, 186, 186, 186, 215, 215, 217, 217, 217, 226, 226, 226, 242, 242, 242, 247], "ζ = 1/2*": [41, 41, 60, 68, 68, 71, 76, 77, 81, 82, 86, 102, 106, 107, 108, 109, 109, 110, 114, 116, 119, 124, 143, 149, 177, 178, 180, 181, 184, 187, 216, 216, 217, 220, 223, 223, 226, 231, 235, 236, 239, 242], "ζ = 1": [49, 49, 55, 55, 76, 76, 77, 77, 89, 89, 97, 97, 103, 103, 108, 108, 109, 109, 110, 110, 122, 122, 142, 142, 177, 177, 180, 180, 185, 185, 217, 217, 220, 220, 226, 226, 229, 229, 231, 231, 238, 238]}, "(ζ, ζ, ζ)": {"ζ = 0": [0, 0, 0, 75, 75, 75, 77, 77, 77, 92, 92, 92, 105, 105, 105, 106, 106, 110, 110, 130, 130, 130, 150, 168, 177, 177, 177, 186, 186, 186, 215, 215, 217, 217, 217, 226, 226, 226, 242, 242, 242, 247], "ζ = 1/4*": [25, 25, 49, 70, 70, 72, 75, 75, 80, 90, 90, 93, 107, 107, 107, 107, 107, 112, 112, 122, 127, 127, 149, 153, 177, 177, 182, 184, 184, 186, 216, 216, 216, 219, 219, 225, 225, 228, 239, 239, 241, 245], "ζ = 1/2": [43, 43, 57, 57, 69, 71, 71, 85, 85, 90, 95, 95, 102, 106, 106, 108, 108, 109, 113, 113, 124, 124, 139, 153, 178, 178, 181, 181, 181, 188, 215, 216, 216, 223, 223, 224, 224, 233, 235, 235, 235, 244]}}, "density_of_states": {"bin_width_cm-1": 20, "percent_of_modes": [0, 2, 5, 12, 10, 20, 4, 5, 6, 8, 8, 18, 2]}, "mean_frequency_cm-1": 145, "mean_frequency_by_element_cm-1": {"Cu": 145, "Cr": 203, "Te": 115}, "debye_temperature_of_the_mean_frequency_K": 278, "widest_gap_cm-1": 27, "branch_groups": [{"branches": 22, "range_cm-1": [0, 130], "kinetic_energy_percent": {"Te": 82, "Cu": 10}}, {"branches": 2, "range_cm-1": [139, 168], "kinetic_energy_percent": {"Te": 89}}, {"branches": 6, "range_cm-1": [176, 188], "kinetic_energy_percent": {"Cu": 59, "Te": 34}}, {"branches": 12, "range_cm-1": [215, 247], "kinetic_energy_percent": {"Cr": 82, "Te": 18}}], "zero_point_energy_meV_per_atom": 26.9, "vibrational_free_energy_meV_per_atom": {"50 K": 26, "100 K": 21, "200 K": -1, "298 K": -35, "600 K": -181, "1000 K": -435}, "vibrational_entropy_J_per_K_mol_atoms": {"50 K": 4.8, "100 K": 14.0, "200 K": 28.1, "298 K": 37.4, "600 K": 54.4, "1000 K": 67.0}, "isochoric_heat_capacity_J_per_K_mol_atoms": {"50 K": 9.0, "100 K": 17.4, "200 K": 22.5, "298 K": 23.8, "600 K": 24.6, "1000 K": 24.8}, "isochoric_specific_heat_at_298_K_J_per_g_K": 0.246, "mean_on_site_force_constant_N_per_m": {"Cu": 88, "Cr": 136, "Te": 118}, "rms_displacement_along_one_axis_at_298_K_Å": {"Cu": 0.104, "Cr": 0.093, "Te": 0.093}, "rms_displacement_along_one_axis_at_0_K_Å": {"Cu": 0.047, "Cr": 0.044, "Te": 0.037}}, "ground_state": {"method": "r²SCAN+rVV10", "program": "dft", "energy_above_hull_meV_per_atom": 0, "magnetic_order": "ferromagnetic"}, "notes_on_the_results": {"notes": ["The zone's boundary is listed only where a wave doubles the cell. The softest mode there has 80% of its kinetic energy on Te and 16% on Cr, and moves the atoms mostly across the wavevector.", "The forces are those of its calculated ferromagnetic order at 0 K."]}, "run_times": {"this_property": ["r²SCAN+rVV10 single point, 15 runs (spin-polarised): from 17 s (14 atoms, 8×8×8 k-mesh) to 9.6 min (28 atoms, 256 k-points) on 16 vCPUs (AMD EPYC), summing to 94 min.", "phonopy, phonon spectrum and thermal properties from given force constants (14 atoms): 3 s on 4 vCPUs (Intel Xeon).", "phonopy, phonon density of states from given force constants (14 atoms): 2 s on 4 vCPUs (Intel Xeon).", "phonopy, phonon dispersion from given force constants (14 atoms): 2 s on 4 vCPUs (Intel Xeon).", "Together these used 25 vCPU-hours."]}}